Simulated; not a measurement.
{"title": "Selective deposition: binding and first reactions of RuO₄ [ruthenium tetroxide] on bare C54-TiSi₂(001)", "notation": "A star marks what is bound to the surface.", "series": [{"series": "Selective deposition: RuO₄ [ruthenium tetroxide] on each surface", "what_changes": "the surface"}, {"series": "Selective deposition: each precursor on bare C54-TiSi₂(001)", "what_changes": "the precursor"}], "method": {"slab": "The slab was cut from the bulk crystal, with 4 atomic layers. The lowest 2 are held at the bulk's places. For this record DFT relaxed all but the 48 held atoms of the slab's 96 (Ti₃₂Si₆₄), in a periodic cell of 12.55 by 12.62 Å at 98° (1.57 nm²) that is 25 Å high.", "dft": "Plane-wave PAW DFT, with a cutoff of 540 eV (around which the plane waves fade out), a 3×3 mesh of k-points centred on Γ, Gaussian smearing of 0.2 eV and a dipole correction. Each gas is one molecule in a box, at the same cutoff. Structures were converged on r²SCAN+rVV10's own forces, to 0.03 eV/Å unless a doubt says otherwise, by our optimiser, in which a learned potential only chooses the next point. Each energy is then a single point with a search for lower electronic states, magnetic ones included. The values in optB88-vdW, rev-vdW-DF2 and RPBE are such single points on r²SCAN+rVV10's structures, and not those methods' own minima or saddles. RPBE has no dispersion term, so can put a state that dispersion binds, as it does a large adsorbed molecule, far too high.", "search_for_poses": "Poses of the whole molecule were proposed by the learned potential PET-MAD-S 1.6.0 and another learned potential, from 208 starts and by brief heating. DFT relaxed 6 of the lowest. The bound state is the lowest that stayed whole, of those and of the reactions' own starts, and a lower one may exist.", "search_for_reactions": "The sorts of reaction were chosen by rule, from the molecule's groups and the face's sites. Each was searched with the potential PET-MAD (PET-MAD-S 1.6, learned from r²SCAN without spin), with D3(BJ) added, from many docked starts at a few sites of each kind and from the lowest poses, by climbing from half-made bonds and by driving them. DFT followed the likeliest paths of the likeliest sorts, going by their tops and by how firmly their products are held. A product is its own path's, and a lower one may lie at another site. A saddle has a negative curvature in DFT, and was followed down on both sides. No barrier was searched for between the gas, the bound state and a path's own start. A lower path, or another reaction altogether, may exist.", "warnings": "The optimiser's points go through the program's interface for dynamics, which can warn of a trajectory's energy whenever the search jumps to an unrelated structure. A real change of electronic state at a given structure shows against its single point, and is then listed as a doubt.", "states": "All of these are r²SCAN+rVV10's, unless a key names another method. An atom's number is its place in the cell, and a bonded neighbour is any atom within about 1.3 times the sum of the covalent radii, which at a saddle can be a mere contact. Energies count from the surface before the step, with any arriving gas far away. An imaginary wavenumber is from DFT's curvature along a direction that the optimiser's model gave, so its size is a lower limit. Bader's charges are left out where their basins were doubtful, and on a slab with covalent bonds between like atoms, where their signs can mislead. Löwdin's are on another scale, and are too positive by the electrons that their orbitals miss, as their mean shows. Atoms' moments are Hirshfeld's. Where a molecule has no bound empty level, its LUMO is a state of its box. A d band's centre is taken from 10 eV below the Fermi level to 5 eV above. The dipole is the whole cell's, and is positive where its positive end is on top. Lists of vibrations hold the other atoms still, and so can give a smaller imaginary one. Positions are those of the molecule and the atoms that hold it, with the vacuum along +z."}, "known_errors": ["This method's transition states missed our check against measurements: r²SCAN+rVV10 put 18 of 19, mostly of small molecules on silicon and metals, lower against the gas than experiments do, and was off by 0.38 eV on average (76% of their mean size, or 3.7 decades in a rate at 250 °C), and rev-vdW-DF2 by 0.30 eV (59%). A second check judged r²SCAN+rVV10's mean errors by pass marks that we fixed beforehand. Its measurements are mostly of small molecules, and its desorptions mostly of weakly bound ones, near 200 K. The 55 free-energy barriers to desorption from metals were 22% off, mostly too high, which passes, but is no better than guessing one value for all (rev-vdW-DF2 was 30% off, mostly too low, and misses). Without Au and Ag r²SCAN+rVV10's error is 32%, which would miss. The 31 on bare oxides and graphite were 18% off, which passes (rev-vdW-DF2 was 29% off, and misses). The 20 prefactors of desorption were 1.5 decades off, mostly too high, which only just passes, but is no better than guessing one value for all. The 16 free-energy barriers to a first reaction on metals were 26% off, mostly too low, which misses (rev-vdW-DF2 was 26% off, mostly too low, and misses). The 14 free-energy barriers to a layer's decomposition on metals were 51% off, mostly too high, which misses, and is no better than guessing one value for all (rev-vdW-DF2 was 50% off, and misses). The worst was four times too high, in a perfect layer that left its fragments no free site, and 3 more layers gave no value. The 10 chances that a precursor reacts at a collision were 4.2 decades off, too high in 8, which misses, and is no better than guessing one value for all (rev-vdW-DF2 was 4.0 decades off, too high in 8, and misses). About half of those references are our estimates from the dose that saturates a face, whereas the calculation is for its best site. The 12 chances that H₂ or CH₄ reacts at a collision with a metal were 1.6 decades off, too high in 12, which passes (rev-vdW-DF2 was 1.0 decades off, too high in 10, and passes). The 43 full layers' densities were 27% off, which misses. On metals the outcome was right for 42 of 43 molecules that react on heating, and 18 of 27 that leave whole, which misses. Another 5 of its slowest cases hadn't ended. No rate was checked for a precursor of Mo, Ru or Hf, on a native oxide, or for any precursor on a layer.", "In r²SCAN+rVV10, 39 bound states moved by 0.02 eV on average (1% of the binding), and by 0.2 eV at most. The tops of 34 fastest reactions moved by 0.11 eV (11% of the barrier): four were lower by 0.1 to 0.5 eV, and three were higher, the worst by 0.8 and 1.2 eV. Once a slower reaction's top fell by 0.5 eV, which made it the fastest. Both searches share their potentials and their rules for sites, so they can miss the same path.", "Outside the rates, energies are electronic ones, extrapolated to no smearing, with no zero-point, thermal or entropy terms and no spin–orbit coupling. They hold for this slab and coverage, and the slab's size wasn't varied for this case.", "The face is one ideal slab, without steps, defects or impurities other than any that its description names, and it carries one such molecule in each cell.", "These are calculated steps on ideal slabs, and no forecast of whether or where a film grows, even where the methods agree. A rule that we built on such steps called 22 of 50 published cases of selective deposition rightly (44%), where always saying “no selectivity” gets 25.", "The TiSi₂(001) slab isn't in its lowest form. The values here count from the slab as it was prepared, unless they say otherwise. We didn't test whether a state has taken a lower form."], "doubts": ["Some of these results are doubtful; see the notes after them."], "binding": {"value": {"quantity": "adsorption energy, which is negative where it binds. With its sign turned it's the barrier to desorption, if none lies in the way of adsorption", "eV": {"r²SCAN+rVV10": -7.48, "optB88-vdW": -6.94, "rev-vdW-DF2": -6.62, "RPBE": -5.04}, "agreement": "The slab's 3 methods with dispersion agree on the sign, and span 0.86 eV, or 11% of r²SCAN+rVV10's value. RPBE, without dispersion, has the same sign as r²SCAN+rVV10."}, "relaxed_poses_above_the_lowest_in_r²SCAN+rVV10_eV": "0.00 (it reacted), 0.09 (it reacted), 0.56 (it reacted), 1.45 (it reacted), 3.55, 3.69. These are the relaxations' own energies, before any search for a lower magnetic state.", "held_by": "3 bonds between its O and the face's Ti and 2 bonds between its O and the face's Si", "shortest_distances_Å": {"its O to the face's Ti": 1.8, "its O to the face's Si": 1.71}, "its_most_stretched_bond": "Ru–O, by 21%", "states": {"the surface alone": {"bonded_neighbours_Å": {"Ti75": "8 Si at 2.51 to 2.86", "Si89": "Si65 2.43, Si85 2.51, Si83 2.72, Ti75 2.58, Ti54 2.61, Ti73 2.77, Ti78 2.86"}, "bader_charges_e": {"Ti75": 1.23, "Si89": -0.66}, "work_function_eV": 3.84, "d_band_centres_from_the_fermi_level_eV": {"Ti75": 0.67}, "dipole_e_Å": 0.05}, "the free molecule": {"bonded_neighbours_Å": {"Ru97": "O101 1.68, O98 1.68, O100 1.68, O99 1.68", "O98": "Ru97 1.68", "O100": "Ru97 1.68"}, "bader_charges_e": {"Ru97": 2.42, "O98": -0.61, "O100": -0.61}, "homo_lumo_gap_eV": {"r²SCAN+rVV10": 3.5}}, "the bound molecule": {"bonded_neighbours_Å": {"Ti75": "O100 1.80, Si65 2.61, Si59 2.63, Si84 2.67, Si89 2.75, Si91 2.78, Si95 2.86, Si85 2.92", "Si89": "O98 1.71, Si65 2.45, Si85 2.52, Ti54 2.59, Ti78 2.65, Ti75 2.75", "Ru97": "O101 1.64, O100 1.90, O99 2.02, O98 2.04", "O98": "Si89 1.71, Ti73 2.04, Ru97 2.04", "O100": "Ti75 1.80, Ru97 1.90"}, "bader_charges_e": {"Ti75": 1.5, "Si89": 0.33, "Ru97": 1.66, "O98": -1.42, "O100": -1.04, "sum over the atoms from the gas": -2.89}, "work_function_eV": 4.38, "dipole_e_Å": -0.44}}, "vibrations": {"method": "r²SCAN+rVV10, harmonic, with imaginary wavenumbers written as negative", "moving_atoms": "O4RuSi2", "zero_point_energy_less_the_reactants_eV": 0.03, "wavenumbers_per_cm": [975, 687, 668, 633, 494, 486, 393, 384, 351, 290, 276, 259, 250, 234, 223, 210, 187, 158, 122, 92, 60]}, "positions_Å": "Ti54 -1.78 1.54 10.32; Si65 -2.60 4.18 10.36; Ti73 0.43 2.22 12.46; Ti75 -3.27 5.49 12.52; Ti78 -4.05 0.72 12.38; Ti79 1.31 7.17 12.47; Si83 1.07 4.65 12.14; Si85 -4.98 3.13 12.41; Si89 -2.48 2.86 12.43; Ru97 -0.73 4.63 14.73; O98 -1.13 3.09 13.45; O99 0.52 5.59 13.47; O100 -2.39 5.30 14.07; O101 -0.36 4.47 16.32"}, "reactions": [{"sort": "scission of its Ru–O bond", "equation": "RuO₄ → Ru* + O* + O* + O* + O*, in which further bonds part too", "reacting_bonds": {"where_the_path's_search_began": "with only the ligand brought to a Si atom bonded to two Si and four Ti", "bonds_to_break": ["Ru97–O98"], "pairs_that_the_search_drew_together": ["O98–Si89"]}, "outcome": "One saddle was found on the path. The product has a lower form, which a learned potential found and DFT relaxed, and the way to it wasn't calculated. The reaction energy is that form's.", "doubts": ["Some of these results are doubtful; see the notes after them."], "values": [{"quantity": "energy of the highest saddle, from the reactants apart", "eV": {"r²SCAN+rVV10": -11.02, "optB88-vdW": -10.23, "rev-vdW-DF2": -9.94, "RPBE": -7.84}, "agreement": "The slab's 3 methods with dispersion agree on the sign, and span 1.08 eV, or 10% of r²SCAN+rVV10's value. RPBE, without dispersion, has the same sign as r²SCAN+rVV10."}, {"quantity": "largest rise to a saddle on the path itself", "definition": "The energy of the saddle less that of the path's start. It isn't that of the equation as written, since other bonds have changed too (in the saddle, Si57–Si65, Si65–Si89 and Si83–Si95 parted; in the path's start, Ti73–O101, Ti75–O99, Ti79–O100, Si83–Ru97, Si93–O101, Si95–O99 and Si95–O100 formed, and Si57–Si65, Si65–Si89, Si83–Si95, Ru97–O99, Ru97–O100 and Ru97–O101 parted).", "eV": {"r²SCAN+rVV10": 0.11, "optB88-vdW": 0.06, "rev-vdW-DF2": 0.04, "RPBE": 0.0}, "agreement": "The slab's 3 methods with dispersion span 0.07 eV, or 64% of r²SCAN+rVV10's value."}, {"quantity": "reaction energy with all the products on the surface, from the reactants apart", "eV": {"r²SCAN+rVV10": -12.92, "optB88-vdW": -11.94, "rev-vdW-DF2": -11.7, "RPBE": -9.65}, "agreement": "The slab's 3 methods with dispersion agree on the sign, and span 1.22 eV, or 9% of r²SCAN+rVV10's value. RPBE, without dispersion, has the same sign as r²SCAN+rVV10."}], "notes": ["In the potential, 4 of the 7 paths that were found reached the product with no saddle."], "states": [{"state": "the path's start", "is": "a minimum", "energy_eV": -11.13, "lengths_Å": {"Ru97–O98": 2.16, "O98–Si89": 1.69}, "bonded_neighbours_Å": {"Si89": "O98 1.69, Si86 2.39, Si83 2.49, Si85 2.81, Ti78 2.47, Ti73 2.74, Ti54 2.81", "Ru97": "O100 2.09, O101 2.11, O99 2.15, O98 2.16, Si83 2.24", "O98": "Si89 1.69, Ru97 2.16, Ti73 2.16"}, "loewdin_charges_e": {"Si89": 0.4, "Ru97": 0.66, "O98": -0.72, "mean of all atoms": 0.08}, "work_function_eV": 4.24, "dipole_e_Å": -0.31, "other_bonds_since_the_reactants": "Ti54–Si83, Si65–Si83, Ti73–O98, Ti73–O101, Ti75–O99, Ti79–O100, Si83–Ru97, Si86–Si89 and 4 more formed, and Si57–Si65, Si65–Si89, Ti75–Si89, Ti79–Si83, Si83–Si93, Si83–Si95 and Ru97–O99 parted"}, {"state": "the saddle", "is": "a saddle", "energy_eV": -11.02, "lengths_Å": {"Ru97–O98": 2.4, "O98–Si89": 1.68}, "imaginary_wavenumber_per_cm": 202, "bonded_neighbours_Å": {"Si89": "O98 1.68, Si86 2.38, Si83 2.48, Si85 2.82, Ti78 2.47, Ti73 2.72, Ti54 2.84", "Ru97": "O101 2.09, O99 2.12, O100 2.16, Si83 2.26", "O98": "Si89 1.68, Ti73 2.08"}, "loewdin_charges_e": {"Si89": 0.42, "Ru97": 0.63, "O98": -0.73, "mean of all atoms": 0.08}, "moments_muB": {"cell": 0.09, "Si89": 0.0, "Ru97": 0.25, "O98": 0.03}, "work_function_eV": 4.3, "dipole_e_Å": -0.36, "other_bonds_since_the_reactants": "Ti54–Si83, Si65–Si83, Ti73–O98, Ti73–O101, Ti75–O99, Ti79–O100, Si83–Ru97, Si86–Si89 and 4 more formed, and Si57–Si65, Si65–Si89, Ti75–Si89, Ti79–Si83, Si83–Si93, Si83–Si95 and Ru97–O100 parted"}, {"state": "the path's end", "is": "a minimum", "energy_eV": -12.66, "lengths_Å": {"Ru97–O98": 3.81, "O98–Si89": 1.66}, "bonded_neighbours_Å": {"Si89": "O98 1.66, Si83 2.35, Si86 2.35, Ti73 2.73, Ti78 2.88", "Ru97": "O101 2.20, O100 2.20, Si83 2.40, Si57 2.50, Si69 2.84", "O98": "Si89 1.66, Ti73 1.88"}, "bader_charges_e": {"Si89": 0.89, "Ru97": -0.46, "O98": -1.41, "sum over the atoms from the gas": -6.15}, "loewdin_charges_e": {"Si89": 0.44, "Ru97": 0.37, "O98": -0.68, "mean of all atoms": 0.08}, "work_function_eV": 4.44, "dipole_e_Å": -0.49, "other_bonds_since_the_reactants": "Ti54–Si83, Si57–Ru97, Si65–Si83, Si69–Ru97, Ti73–O98, Ti73–O101, Ti75–O99, Ti79–O100 and 7 more formed, and Ti51–Si83, Ti54–Si89, Si65–Si89, Ti73–Si86, Ti75–Si89, Ti79–Si83, Si83–Si93, Si83–Si95 and 4 more parted"}, {"state": "the settled product", "bonded_neighbours_Å": {"Si89": "O98 1.66, Si83 2.34, Si86 2.35, Ti73 2.73, Ti78 2.86", "Ru97": "O101 2.18, O100 2.18, Si83 2.38, Si57 2.54, Si95 2.64, Si69 2.97", "O98": "Si89 1.66, Ti73 1.88"}, "bader_charges_e": {"Si89": 0.86, "Ru97": -0.46, "O98": -1.42}, "loewdin_charges_e": {"Si89": 0.43, "Ru97": 0.37, "O98": -0.68, "mean of all atoms": 0.08}, "work_function_eV": 4.29, "dipole_e_Å": -0.37}], "vibrations_at_its_top": {"method": "r²SCAN+rVV10, harmonic, with imaginary wavenumbers written as negative", "moving_atoms": "O4RuSi4", "zero_point_energy_less_the_reactants_eV": 0.07, "wavenumbers_per_cm": [780, 756, 678, 614, 579, 485, 479, 434, 419, 403, 379, 361, 325, 309, 273, 259, 237, 231, 224, 213, 162, 158, 153, 137, 128, 113, -185]}, "positions_Å": {"the saddle": "Ti54 10.77 1.56 10.40; Ti73 13.03 2.42 12.56; Ti75 9.27 5.46 12.48; Ti78 8.52 0.65 12.45; Ti79 14.02 7.09 12.41; Si83 11.14 3.91 11.67; Si85 7.92 3.18 12.43; Si86 11.25 -0.04 12.46; Si89 10.41 2.07 13.17; Si93 15.03 4.53 12.37; Si95 11.18 7.57 12.97; Ru97 12.03 5.08 13.38; O98 11.63 2.80 14.05; O99 10.35 6.30 13.80; O100 12.66 7.11 13.74; O101 13.86 4.06 13.47", "the settled product": "Si57 12.55 3.67 10.38; Si69 14.32 5.67 10.38; Ti73 13.17 2.52 12.69; Ti75 9.42 5.58 12.33; Ti78 8.47 0.76 12.46; Ti79 14.19 7.18 12.49; Ti80 12.09 -2.46 12.37; Si83 10.62 3.40 12.31; Si84 8.33 8.05 12.34; Si86 10.98 -0.23 12.35; Si89 10.85 1.61 13.81; Si93 15.20 4.53 12.37; Si95 11.42 7.62 12.49; Ru97 12.26 5.12 12.45; O98 12.44 1.77 14.25; O99 9.84 7.86 13.24; O100 12.53 6.97 13.57; O101 13.95 4.15 13.42"}, "notes_on_the_results": {"doubts": ["At the path's start Ru97–O98 parted already. No saddle was located for that, and one may lie higher.", "By the path's start, Ti73–O101, Ti75–O99, Ti79–O100, Si83–Ru97, Si93–O101, Si95–O99 and Si95–O100 formed, and Si57–Si65, Si65–Si89, Si83–Si93, Si83–Si95, Ru97–O99, Ru97–O100 and Ru97–O101 parted too. The energies include that.", "By the path's end, Si57–Ru97 and Si69–Ru97 formed, and Si85–Si89 parted too. The energies include that.", "Another proposed path, which might be lower, came to nothing in DFT. It reacted in another way first."]}}], "rates": {"about": "Rates are by transition-state theory, from each named method's energies on r²SCAN+rVV10's structures, with a value for each temperature. The spread is the range of the methods' logarithms. rev-vdW-DF2 and optB88-vdW are close kin, so their agreement shows little. Gases are ideal, with their translation, rigid rotation, symmetry number and spin. Calculated vibrations are r²SCAN+rVV10's harmonic ones, of the whole molecule and of the surface's light atoms that it engages. A small imaginary one counts as real, and any under 50 cm⁻¹ is raised to that. Every site is taken to cover 0.2 nm², to match the calculated one, to ignore its neighbours and to trap each molecule that strikes it while it's empty. Desorption follows from that by detailed balance. “At once” marks a constant over kT/h, about 10¹³ s⁻¹, where this theory fails and no spread is given. A reaction's rate is how fast an unreacted site is converted for good, if that were its only reaction. A product can fall back until its by-product leaves, or until a further step uses it up, which is assumed to take a second. Only the time that a site spends unreacted is counted, so a rate can exceed that step's. The rate includes the wait for a molecule, so it can't exceed the collisions, and methods that all reach that limit may still differ on the barrier. Tunnelling, other conformers and a weakly bound molecule's free gliding are left out, so the spread isn't the whole error. These are single steps on an ideal face, and not rates of growth.", "celsius": [150, 250, 350, 450], "gas_pressure_Pa": 10, "log10_collisions_with_a_site_per_second": [4.3, 4.3, 4.2, 4.2], "the_whole_molecule": {"vibrations": "calculated", "entropy_of_adsorption_J_per_mol_K_at_250_C_and_1_bar": -185, "desorption": {"log10_prefactor_per_second_at_250_C": 17.7, "arrhenius_activation_energy_eV_at_250_C": {"r²SCAN+rVV10": 7.39, "rev-vdW-DF2": 6.53, "optB88-vdW": 6.85}, "log10_rate_constant_per_second": {"r²SCAN+rVV10": [-70.4, -53.5, -42.1, -33.9], "rev-vdW-DF2": [-60.1, -45.2, -35.1, -27.9], "optB88-vdW": [-63.9, -48.3, -37.7, -30.1], "spread": [10.3, 8.3, 7.0, 6.0]}}, "log10_share_of_sites_taken_if_it_did_not_react": {"r²SCAN+rVV10": [0.0, 0.0, 0.0, 0.0], "rev-vdW-DF2": [0.0, 0.0, 0.0, 0.0], "optB88-vdW": [0.0, 0.0, 0.0, 0.0], "spread": [0.0, 0.0, 0.0, 0.0]}}, "reactions": [{"equation": "RuO₄ → Ru* + O* + O* + O* + O*, in which further bonds part too", "vibrations": "calculated", "over_its_transition_state_from_the_bound_molecule": {"log10_rate_constant_per_second": {"r²SCAN+rVV10": ["at once", "at once", "at once", "at once"], "rev-vdW-DF2": ["at once", "at once", "at once", "at once"], "optB88-vdW": ["at once", "at once", "at once", "at once"]}}, "log10_reverse_rate_constant_per_second": {"r²SCAN+rVV10": [-9.8, -5.5, -2.6, -0.4], "rev-vdW-DF2": [-8.2, -4.1, -1.4, 0.5], "optB88-vdW": [-7.5, -3.6, -0.9, 1.0], "spread": [2.3, 1.9, 1.7, 1.4]}, "log10_chance_that_a_colliding_molecule_reacts_before_it_leaves": {"r²SCAN+rVV10": [0.0, 0.0, 0.0, 0.0], "rev-vdW-DF2": [0.0, 0.0, 0.0, 0.0], "optB88-vdW": [0.0, 0.0, 0.0, 0.0], "spread": [0.0, 0.0, 0.0, 0.0]}, "log10_rate_per_site_per_second": {"r²SCAN+rVV10": [4.3, 4.3, 4.2, 4.2], "rev-vdW-DF2": [4.3, 4.3, 4.2, 4.2], "optB88-vdW": [4.3, 4.3, 4.2, 4.2], "spread": [0.0, 0.0, 0.0, 0.0]}}]}, "notes_on_the_results": {"doubts": ["This four-layer slab takes a slight (2×1) distortion, which is calculated and not a measured one.", "The face has rearranged under the bound molecule, in that 4 of its Si–Si and 2 of its Ti–Si bonds parted. The binding includes that, and no barrier to it was searched for.", "The bound molecule has a bond far longer than in the gas (Ru–O, by 21%), so it's only loosely called whole.", "One of its paths starts from a minimum at about -11.1 eV in r²SCAN+rVV10, which lies below the bound molecule but wasn't counted as whole. A molecule that settles there is held more firmly, and may face higher barriers, than is given."]}, "run_times": ["placing of the adsorbate's starts, by geometry alone: 4 s on 4 vCPUs (Intel Xeon).", "relaxations with a learned potential, and not DFT, 2 runs (101 atoms): 1 to 31 s each on one shared H100.", "anneals by molecular dynamics, and relaxations with a learned potential, and not DFT, 2 runs (101 atoms): 14 to 52 s each on one shared H100.", "search for poses with the learned potential PET-MAD-S 1.6.0 and D3 (101 atoms): 1,037 s on 16 vCPUs (AMD EPYC).", "r²SCAN+rVV10 relaxation, with the learned potential PET-MAD choosing the steps, 8 runs (96 to 101 atoms): 130 to 2,466 s each on 16 vCPUs (AMD EPYC, Intel Xeon).", "r²SCAN+rVV10 single point, with a search for lower electronic states, 6 runs (96 to 101 atoms): 919 to 1,411 s each on 16 vCPUs (AMD EPYC, Intel Xeon).", "r²SCAN+rVV10 relaxation of a molecule in the DFT code, with the learned potential PET-MAD choosing the steps (5 atoms): 27 s on 8 vCPUs (AMD EPYC).", "r²SCAN+rVV10 single point of a molecule in the DFT code, with a search for lower electronic states (5 atoms): 35 s on 8 vCPUs (AMD EPYC).", "search for the step's paths with the learned potential PET-MAD and D3(BJ) (101 atoms): 3,638 s on 32 vCPUs (AMD EPYC).", "r²SCAN+rVV10 search for saddles and their ends in the DFT code, with the learned potential PET-MAD choosing the steps (101 atoms): 11,726 s on 32 vCPUs (Intel Xeon).", "rev-vdW-DF2 single point, with a search for lower electronic states, 3 runs (96 to 101 atoms): 243 to 1,987 s each on 16 vCPUs (AMD EPYC, Intel Xeon).", "optB88-vdW single point, with a search for lower electronic states, 3 runs (96 to 101 atoms): 268 to 1,226 s each on 16 vCPUs (AMD EPYC, Intel Xeon).", "RPBE single point, with a search for lower electronic states, 3 runs (96 to 101 atoms): 242 to 835 s each on 16 vCPUs (AMD EPYC, Intel Xeon).", "rev-vdW-DF2 single point of a molecule in the DFT code, with a search for lower electronic states (5 atoms): 14 s on 8 vCPUs (AMD EPYC).", "optB88-vdW single point of a molecule in the DFT code, with a search for lower electronic states (5 atoms): 13 s on 8 vCPUs (AMD EPYC).", "RPBE single point of a molecule in the DFT code, with a search for lower electronic states (5 atoms): 11 s on 8 vCPUs (AMD EPYC).", "rev-vdW-DF2 single points on 3 structures in the DFT code, with a search for lower electronic states (101 atoms): 787 s on 32 vCPUs (Intel Xeon).", "optB88-vdW single points on 3 structures in the DFT code, with a search for lower electronic states (101 atoms): 701 s on 32 vCPUs (Intel Xeon).", "RPBE single points on 3 structures in the DFT code, with a search for lower electronic states (101 atoms): 1,494 s on 32 vCPUs (Intel Xeon).", "r²SCAN+rVV10 force constants by finite differences in the DFT code, 11 runs (96 to 101 atoms): 821 to 4,402 s each on 16 vCPUs (AMD EPYC, Intel Xeon).", "r²SCAN+rVV10 force constants by finite differences in the DFT code (5 atoms): 96 s on 8 vCPUs (AMD EPYC)."]}